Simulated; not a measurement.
{"formula": "Mg4Au5Bi", "space_group": "P4/mmm", "property": "electric field gradients and quadrupole couplings", "method": {"name": "r²SCAN", "program": "dft", "known_error": "These runs use's own PAW data, which differ from the ground state's."}, "notes": ["Spin–orbit coupling is left out, which can move the gradients at and beside Au and Bi. In our tests it moved some heavy elements' by next to nothing, and Bi's in Bi₂Se₃ by over half."], "structure": {"cell": {"a": 3.3, "c": 17.329}, "sites": [["Mg", "2g", 0, 0, 0.0941], ["Mg", "2g", 0, 0, 0.282], ["Au", "1c", 0.5, 0.5, 0], ["Au", "2h", 0.5, 0.5, 0.1882], ["Au", "2h", 0.5, 0.5, 0.3686], ["Bi", "1b", 0, 0, 0.5]], "relaxed_in": "r²SCAN", "starting_structure": "a calculated one from the Alexandria database"}, "values": {"sites": {"Mg1": {"Vzz_1e21_V_per_m2": -0.13, "asymmetry": 0.0, "isotope": "25Mg", "quadrupole_coupling_size_MHz": 0.602, "highest_NQR_line_MHz": 0.181}, "Mg2": {"Vzz_1e21_V_per_m2": 0.42, "asymmetry": 0.0, "isotope": "25Mg", "quadrupole_coupling_size_MHz": 2.04, "highest_NQR_line_MHz": 0.611}, "Au1": {"Vzz_1e21_V_per_m2": 1.76, "asymmetry": 0.0, "isotope": "197Au", "quadrupole_coupling_size_MHz": 23.2, "highest_NQR_line_MHz": 11.6}, "Au2": {"Vzz_1e21_V_per_m2": -1.94, "asymmetry": 0.0, "isotope": "197Au", "quadrupole_coupling_size_MHz": 25.7, "highest_NQR_line_MHz": 12.9}, "Au3": {"Vzz_1e21_V_per_m2": -4.4, "asymmetry": 0.0, "isotope": "197Au", "quadrupole_coupling_size_MHz": 58.1, "highest_NQR_line_MHz": 29.1}, "Bi": {"Vzz_1e21_V_per_m2": 14.6, "asymmetry": 0.0, "Vzz_axis": "along c", "isotope": "209Bi", "quadrupole_coupling_size_MHz": 149, "highest_NQR_line_MHz": 24.8}}}, "ground_state": {"method": "r²SCAN", "program": "dft", "energy_above_hull_meV_per_atom": 49, "magnetic_order": "none"}, "notes_on_the_results": {"notes": ["The gradients are for atoms at rest. Vzz is the tensor's principal value of largest size. A coupling is the size of eQVzz/h, for the isotope's tabulated quadrupole moment Q (Stone, IAEA, INDC(NDS)-0833, 2021, and for Bi arXiv:2503.19488). A site's number counts its element's sites in the structure's order.", "By Löwdin's projections in the DFT code, Bi's p orbital along the axis of Vzz holds 1.20 electrons, and the two across it 1.07 each on average. These counts move charge from anions to cations, so they compare only between sites with like neighbours, and to about 0.03 electron. In our tests an imbalance of under 0.2 electron followed the gradient poorly.", "The gradient at Au1, Au2 and Au3 is less sure than the known error says. Those of linear gold(I) were 11 to 38% too small, and those of square-planar gold(III) up to 1.9 mm/s off, most of all where the measured one is near zero.", "At Mg1, Mg2, Au1, Au2 and Au3, a coarser mesh of k-points may change the gradient by up to a quarter, or by 0.04 × 10²¹ V/m² where it is small."]}, "run_times": {"this_property": ["r²SCAN single point with electric field gradients (10 atoms, 2,166 k-points): 2.0 min on 4 vCPUs (Intel Xeon).", "r²SCAN single point with electric field gradients on a coarser k-mesh as a check (10 atoms, 1,024 k-points): 35 s on 4 vCPUs (Intel Xeon).", "r²SCAN single point (10 atoms, 484 k-points): 28 s on 4 vCPUs (AMD EPYC).", "Together these used 12 vCPU-minutes."]}}